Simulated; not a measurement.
{"formula": "Hf6PtAl2", "space_group": "P-62m", "property": "phonon-limited electrical resistivity", "method": {"name": "An attempt at harmonic phonons and their coupling to the electrons by linear response in r²SCAN, without spin–orbit coupling", "program": "dft", "known_error": "In our tests, several metals that have been made had an imaginary phonon in PBEsol, and of the 48 that didn't, three had one in r²SCAN."}, "values": {"resistivity_300K_microohm_cm": null}, "structure": {"cell": {"a": 7.919, "c": 3.34}, "sites": [["Hf", "3f", 0.3988, 0, 0], ["Hf", "3g", 0.7331, 0, 0.5], ["Pt", "1a", 0, 0, 0], ["Al", "2d", "1/3", "2/3", 0.5]], "relaxed_in": "r²SCAN", "starting_structure": "a calculated one from the Materials Project"}, "ground_state": {"method": "r²SCAN", "program": "dft", "energy_above_hull_meV_per_atom": 0, "magnetic_order": "none"}, "notes_on_the_results": {"notes": ["No value is given. In r²SCAN it has an imaginary harmonic phonon, of 3.6i meV at q = (0, 0, 0.5) in the reciprocal axes of the cell that is given. The crystal may distort, or be held by its atoms' own motion, or the functional may be wrong. A mode this small can also come from too few k-points. Over the two modes of that frequency, Hf has 93% of the atoms' mean square displacement. That displacement is 92% along c. Of the mean square motion between Hf and its nearest neighbours (Al, Hf and Pt), 15% is along the bonds and the rest across them. Spin–orbit coupling is left out, which may matter with Pt."]}, "run_times": {"this_property": ["r²SCAN single point, 2 runs (9 atoms): 9 s (63 k-points) and 21 s (735 k-points) on 4 vCPUs.", "r²SCAN relaxation (9 atoms, 275 k-points, 4 steps): 51 s on 4 vCPUs (Intel Xeon Platinum 8175M).", "r²SCAN DFPT electron–phonon coupling with its ground state, Boltzmann resistivity and Eliashberg equations, stopped early after an imaginary phonon (9 atoms, 128 k-points, 16-point q-mesh): 4.6 min on 60 vCPUs (Intel Xeon).", "Together these used 4.7 vCPU-hours."]}}